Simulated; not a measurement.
{"formula": "Ba3TiSb3", "space_group": "Cmce", "property": "relaxed structure and formation energy", "method": {"name": "r²SCAN+rVV10", "program": "dft"}, "notes": ["A learned potential took the relaxation's first steps, and DFT finished it. No distortion of lower symmetry was looked for, except any that an order of spins or orbitals brings, so the crystal may be unstable against one.", "The values with spin–orbit coupling rest on a further run, with no atom moved and the spins started along c. All the others leave it out.", "The hull is built from a list of measured and predicted phases of these elements, in the same method. Most of those were relaxed by a learned potential and then loosely by DFT, which in a few left the potential's cell as it was.", "In our tests the cohesive energies of 22 transition metals missed by 0.4 eV per atom on average, and a compound carries its elements' errors in proportion.", "A label such as Ba1 counts that element's sites, in the structure's order.", "Our list of phases has no other structure of this formula, so none was compared.", "Without a U, the gap in r²SCAN+rVV10 of a compound with moments on an open d shell can be several times too narrow.", "r²SCAN+rVV10 can choose the wrong magnetic order, or give one to a crystal that really has none."], "caution": "Some of these results are doubtful; see the notes after them.", "structure": {"cell": {"a": 20.914, "b": 7.329, "c": 14.202}, "sites": [["Ba", "8f", 0, 0.1781, 0.1581], ["Ba", "16g", 0.1734, 0.1855, 0.8683], ["Ti", "8d", 0.4191, 0, 0], ["Sb", "8f", 0, 0.2232, 0.403], ["Sb", "16g", 0.1582, 0.1917, 0.6185]], "relaxed_in": "r²SCAN+rVV10", "before_relaxation": {"source": "a calculated one from the Alexandria database", "space_group": "Cmce", "cell": {"a": 21.096, "b": 7.39, "c": 14.33}, "sites": [["Ba", "8f", 0, 0.1775, 0.1563], ["Ba", "16g", 0.1736, 0.1888, 0.8672], ["Ti", "8d", 0.4187, 0, 0], ["Sb", "8f", 0, 0.2186, 0.402], ["Sb", "16g", 0.158, 0.1921, 0.6171]]}}, "values": {"formation_energy_eV_per_atom": -1.101, "energy_above_hull_meV_per_atom": 47, "cohesive_energy_eV_per_atom": 3.96, "band_gap_eV": 0.4, "gap_is_direct": false, "least_direct_gap_eV": 0.45, "density_g_per_cm3": 5.04, "volume_Å3_per_atom": 38.87, "magnetic_order": "antiferromagnetic", "kind_of_order_is_decided_in_this_method": false, "net_moment_μB_per_formula_unit": 0.0, "formation_energy_with_spin_orbit_eV_per_atom": -1.102, "band_gap_with_spin_orbit_eV": 0.4, "dimensions_of_bonding": 3, "is_polar": false, "nearest_neighbours_Å": {"Ti–Sb": 2.73, "Ba–Sb": 3.45}, "neighbours": {"Ba1": "5 Sb (1 at 3.45, 3 at 3.49 and 1 at 3.69 Å) and 2 Ti at 3.67 Å [1 more Sb at 4.09 Å]", "Ba2": "6 Sb at 3.53 to 3.73 Å and 1 Ti at 3.54 Å", "Ti": "4 Sb at 2.73 Å, 1 Ti at 3.38 Å and 4 Ba (2 at 3.54 and 2 at 3.67 Å)", "Sb1": "2 Ti at 2.73 Å (77° apart) and 5 Ba at 3.45 to 3.72 Å [1 more Ba at 4.09 Å]", "Sb2": "1 Ti at 2.73 Å and 6 Ba at 3.49 to 3.73 Å"}, "lowest_mixture_of_other_formulas": [{"formula": "Ba5Sb4", "space_group": "Cmce", "share_of_atoms": 0.771, "formation_energy_eV_per_atom": -1.316, "structure_is_from": "the Materials Project"}, {"formula": "Ti5Sb3", "space_group": "Pnma", "share_of_atoms": 0.229, "formation_energy_eV_per_atom": -0.583, "structure_is_from": "the Materials Project"}], "energy_above_that_mixture_meV_per_atom": 47}, "notes_on_the_results": {"notes": ["The formation energy is relative to bcc Ba, ω-Ti (lower in r²SCAN+rVV10 than its usual form) and rhombohedral Sb.", "The magnetic order is undecided, since the lowest states are too close to rank with confidence.", "Against the structure on which the magnetic orders were first compared, the lowest one's relaxation shifts atoms by up to 0.06 Å.", "The band gap is indirect, from a point near k = (0, 0.53, 0) to a point near k = (0, 0.07, 0). The least direct gap lies at a point near k = (1, 0.42, 0). Here k is in the reciprocal axes of the conventional cell."], "on_the_method": {"known_error": "On compounds with a large volume per atom in our tests, it missed measured formation enthalpies by 0.06 eV per atom and volumes by 1.7% on average. Its competing phases and elements may have used any of our builds. Put on one zero, their energies agreed within 0.13 meV per atom in nine of ten, but about one magnetic run in fifty ended in another state."}}, "run_times": {"relaxation_and_ground_state": ["The learned potential PET-MAD, first guess at the structure, which DFT may not use (28 atoms): 15 s on 4 vCPUs (AMD EPYC).", "r²SCAN+rVV10 single point, 17 runs: from 17 s (28 atoms, 48 k-points, light settings) to 5.2 min (56 atoms, 24 k-points, spin-polarised, light settings) on 16 vCPUs, summing to 31 min.", "r²SCAN+rVV10 relaxation, 6 runs (28 atoms): from 20 s (45 k-points, 2 steps) to 2.8 min (16 k-points, spin-polarised, 6 steps) on 16 vCPUs (Intel Xeon), summing to 8.1 min.", "r²SCAN+rVV10 single point with band energies, 3 runs (28 atoms, spin-polarised): from 1.7 min (12 k-points, bands at 12 k-points) to 5.0 min (45 k-points, bands at 50 k-points) on 16 vCPUs (Intel Xeon), summing to 8.6 min.", "r²SCAN+rVV10+SOC single point with band energies (28 atoms, 12 k-points, bands at 12 k-points): 3.1 min on 16 vCPUs (Intel Xeon).", "Together these used 14 vCPU-hours."]}}